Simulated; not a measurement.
{"formula": "La2ScVO6", "space_group": "P2_1/c", "property": "dielectric response", "method": {"name": "r²SCAN+U (U = 1 eV on V) finite displacements for the vibrations and the Born charges, by forces and Berry phases, and HSE06 perturbation theory for the electronic permittivity, at 0 K, in its magnetic order", "program": "dft", "known_error": "In our tests of this method on magnetic insulators in which HSE06 gave a value, most of them with a U, the electronic permittivity was typically 5% from the measured one (12 crystals, whose mean errors reached 10%), and the static one typically 7% (15, many measured at room temperature, whose mean errors reached 21%)."}, "notes": ["Perturbation theory here doesn't take r²SCAN with spin, so the electronic permittivity is HSE06's, on the same structure.", "The indices and the reflectance, at normal incidence, hold well below the gap and above the vibrations, and the polarisability is by Clausius and Mossotti's relation. A single permittivity is a mean over directions, and the single index and the reflectance follow from the mean electronic permittivity. The principal indices are listed lowest first, and the birefringence is their spread.", "Tensors have x along a and y in the plane of a and b, and a Born tensor is that of the atom at its site's listed position, with a row for each direction of the field. An element's sites are numbered in the structure's order.", "The listed frequencies are harmonic, at Γ and transverse, with each degenerate set given once. Stability away from Γ wasn't calculated.", "The remaining notes are on the crystal's structure and ground state.", "In our tests on oxides, the gap in r²SCAN with a U missed measured ones by 0.5 eV on average, and was about as often too wide as too narrow.", "r²SCAN+U can choose the wrong magnetic order, or give one to a crystal that really has none."], "caution": "Some of these results are doubtful; see the notes after them.", "values": {"static_permittivity": 26.0, "electronic_permittivity": 4.6, "ionic_permittivity": 21.4, "refractive_index": 2.14, "principal_refractive_indices": [2.113, 2.154, 2.168], "birefringence": 0.055, "reflectance_below_the_gap": 0.133, "electronic_polarisability_Å3_per_formula_unit": 16.6, "static_permittivity_tensor": [[27.6, 0, -1.4], [0, 27.3, 0], [-1.4, 0, 23.0]], "electronic_permittivity_tensor": [[4.69, 0, -0.05], [0, 4.64, 0], [-0.05, 0, 4.47]], "born_charges_e": [{"site": "La", "mean": 4.27, "tensor": [[4.47, -0.31, -0.03], [-0.14, 4.25, 0.05], [-0.03, 0.04, 4.08]]}, {"site": "Sc", "mean": 4.2, "tensor": [[4.29, -0.17, 0.11], [-0.06, 4.2, 0.15], [-0.01, 0.08, 4.12]]}, {"site": "V", "mean": 3.44, "tensor": [[3.76, -0.09, -0.25], [-0.14, 3.71, 0.06], [-0.47, 0.15, 2.84]]}, {"site": "O1", "mean": -2.65, "tensor": [[-2.61, -0.27, 0], [-0.28, -2.2, 0.01], [0.07, -0.04, -3.14]]}, {"site": "O2", "mean": -2.72, "tensor": [[-2.99, 0.56, 0.1], [0.57, -2.94, 0.15], [0.14, 0.17, -2.23]]}, {"site": "O3", "mean": -2.72, "tensor": [[-2.89, -0.53, 0.01], [-0.57, -3.06, 0.22], [0.06, 0.25, -2.2]]}], "infrared_active_frequencies_cm-1": [90, 115, 115, 153, 163, 164, 173, 185, 231, 248, 254, 276, 291, 294, 305, 307, 315, 329, 335, 341, 361, 361, 371, 377, 415, 430, 483, 491, 496, 499, 508, 521, 523], "permittivity_that_each_adds": [0.02, 0.56, 0.27, 3.42, 3.87, 3.44, 0.23, 0.48, 0.19, 0.04, 0.21, 0.02, 0.37, 0.99, 0.25, 0.08, 0.73, 1.15, 1.7, 1.14, 0.02, 0.45, 0.51, 0.01, 0.06, 0.01, 0.0, 0.01, 0.46, 0.4, 0.0, 0.0, 0.28], "other_optical_frequencies_cm-1": [95, 105, 124, 129, 143, 156, 167, 189, 197, 266, 289, 315, 320, 324, 397, 403, 421, 466, 485, 493, 496, 613, 676, 689], "highest_polar_longitudinal_frequency_cm-1": 689}, "structure": {"cell": {"a": 5.589, "b": 5.654, "c": 9.8, "beta": 124.58}, "sites": [["La", "4e", 0.2582, 0.0412, 0.7506], ["Sc", "2a", 0, 0, 0], ["V", "2d", 0.5, 0, 0.5], ["O", "4e", 0.1644, 0.0233, 0.2508], ["O", "4e", 0.2592, 0.7026, 0.0451], ["O", "4e", 0.3437, 0.2131, 0.0451]], "relaxed_in": "r²SCAN+U (U = 1 eV on V)", "starting_structure": "a calculated one from the Alexandria database"}, "ground_state": {"method": "r²SCAN+U", "program": "dft", "energy_above_hull_meV_per_atom": 5, "magnetic_order": "antiferromagnetic"}, "notes_on_the_results": {"notes": ["Of the 21.4 that the ions add to the mean permittivity, 3.87 comes from the vibration at 163 cm⁻¹ (kinetic energy 40% O, 36% La and 14% V), 3.44 from that at 164 cm⁻¹ (37% La, 36% O, 14% V and 13% Sc) and 3.42 from that at 153 cm⁻¹ (51% O, 29% La and 14% V). The lowest vibration that adds 0.1 or more is at 115 cm⁻¹ (83% La), and adds 0.56. The polar vibrations' mean frequency, weighted by what each adds and taken over inverse squares, is 191 cm⁻¹.", "The lowest optical vibration's kinetic energy is 92% La, and the highest one's 100% O.", "Where the gap without exact exchange is narrow or closed, as it is here, HSE06's electronic permittivity can be far off.", "The structure's symmetry forbids piezoelectricity.", "For comparison, the crystal was relaxed again and calculated wholly in PBEsol, with a U of 2.4 eV on V. Its volume there is 2.0% smaller. Its gap on the k-mesh is then 1.37 eV. That gives a mean electronic permittivity of 5.61 and a static one of 26.6, with the lowest vibration at 88 cm⁻¹. That relaxation, and any run in PBEsol with phonons or Berry phases, count in this record's times, but not in its values."]}, "run_times": {"this_property": ["r²SCAN+U finite-difference Γ-point phonons with their ground state (20 atoms, 96 k-points, spin-polarised): 33 min on 16 vCPUs (AMD EPYC).", "r²SCAN+U single point with Berry-phase polarisation, 31 runs (20 atoms, 245 k-points, spin-polarised): 59 s to 3.0 min each on 16 vCPUs (AMD EPYC), summing to 61 min.", "HSE06 single point (20 atoms, 36 k-points, spin-polarised): 14 min on 16 vCPUs (AMD EPYC).", "HSE06 DFPT permittivity and Born charges with their ground state (20 atoms, 36 k-points, further k-points of its own for the field's response, spin-polarised): 7.3 min on 32 vCPUs (AMD EPYC).", "PBEsol+U single point, 4 runs (20 atoms, spin-polarised): from 12 s (24 k-points, light settings) to 30 s (36 k-points) on 4 vCPUs (AMD EPYC), summing to 76 s.", "PBEsol+U single point (20 atoms, 150 k-points, spin-polarised): 36 s on 16 vCPUs (AMD EPYC).", "PBEsol+U search for the lowest filling of the orbitals, 2 runs (20 atoms, 12 k-points, spin-polarised, light settings): 13 to 91 s each on 4 vCPUs (AMD EPYC).", "PBEsol+U relaxation (20 atoms, 36 k-points, spin-polarised, 6 steps): 19 s on 16 vCPUs (AMD EPYC).", "PBEsol+U single point with band energies, 2 runs (20 atoms, 150 k-points, spin-polarised): 31 s (bands at 82 k-points) and 45 s (bands at 143 k-points) on 16 vCPUs (AMD EPYC).", "PBEsol+U DFPT Γ-point phonons, permittivity and Born charges with their ground state (20 atoms, 96 k-points, 384-point k-mesh for the field's response in a reduced basis, spin-polarised): 68 min on 32 vCPUs (AMD EPYC).", "Together these used 70 vCPU-hours."]}}